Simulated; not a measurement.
{"formula": "Ba5SrO6", "space_group": "C2/m", "property": "lattice thermal conductivity", "of": {"temperature_K": 600}, "method": {"name": "the phonons' Boltzmann equation with three-phonon, four-phonon and isotope scattering, and wave-like tunnelling between branches, on forces from r²SCAN", "program": "The DFT code, phono3py 4.13 and FourPhonon 1.3, with our own scripts for the force constants", "known_error": "In our tests near 300 K, some in PBEsol, crystals that were too anharmonic for this method or had imaginary modes came out at 0.3 to 4 times the measured value."}, "notes": ["Ba and Sr are ordered here on sites with like surroundings, over which a real sample may mix them at random. The conductivity is the ordered model's. Scattering by disorder is left out, so the disordered alloy's may be several times lower, above all where it mixes unlike masses.", "An element's sites are numbered in the order in which the structure lists them.", "Wavevectors q are in the reciprocal axes of the conventional cell.", "The remaining notes are on the crystal's structure and ground state.", "The gap in r²SCAN is typically 20 to 30% too narrow, by our tests."], "caution": "Some of these results are doubtful; see the notes after them.", "structure": {"cell": {"a": 6.717, "b": 11.636, "c": 6.706, "beta": 109.49}, "sites": [["Ba", "2a", 0, 0, 0], ["Ba", "4g", 0, 0.3355, 0], ["Ba", "4h", 0, 0.1672, 0.5], ["Sr", "2d", 0, 0.5, 0.5], ["O", "4i", 0.2611, 0, 0.7452], ["O", "8j", 0.2415, 0.3398, 0.7439]], "relaxed_in": "r²SCAN", "starting_structure": "a calculated one from the Alexandria database"}, "values": {"conductivity_W_per_m_K": null}, "ground_state": {"method": "r²SCAN", "program": "dft", "energy_above_hull_meV_per_atom": 13, "magnetic_order": "none"}, "notes_on_the_results": {"notes": ["The conductivity isn't settled, since at 600 K the calculated widths of its phonons are on average 22.1% of their frequencies, counting none as over 100%, and we trust this perturbation theory only up to 8%. Without four-phonon scattering, whose calculated rates are unsure once they are so high, the mean width would be 13.6%. The fitted force constants give no imaginary phonon.", "The solution itself came to 1.25 W/(m K), as a mean over directions. That and the figures below may be far off, and count as no values. In our tests, crystals that were too anharmonic mostly came out at 0.4 to 0.9 times their measured conductivities, but CuI at 4 times. The force constants were fitted to the forces in 118 randomly displaced supercells, with Born charges found by perturbation theory with r²SCAN.", "By direction, the solution came to 1.27 W/(m K) along a, 1.25 along b and 1.26 along c, and its principal values are 1.22, 1.25 and 1.28. The lowest lies 28° from the normal to a and b.", "The heat capacity is 1.98 MJ/(m³ K). In displacements as large as classical thermal motion's, the cubic forces are 26% of the harmonic ones. The strongest bonds set that figure, which says little of a loosely held atom. Over all the modes, most of which carry little heat, the phonons' widths are on average 22.1% of their frequencies, and would be 13.6% without four-phonon scattering. Four-phonon collisions make 26% of the scattering of those that carry the heat.", "Half of the heat is carried by phonons below 51 cm⁻¹, and nine tenths below 325, in a spectrum that reaches 418. Half is carried by free paths of over 4.9 nm, in modes that hold 1.1% of the heat capacity. Half is carried by phonons that are faster than 2.4 km/s, and half by those that live longer than 1.9 ps. These medians follow whichever modes still carry the heat, so more scattering can raise them.", "By frequency, in steps of 50 cm⁻¹ from zero, the shares of the heat are 50, 23, 7, 2, 2, 4, 6 and 6%, with 1% above 400. By branch, counted from the lowest at each wavevector, the first 6 carry 20, 21, 19, 1, 1 and 1%, and the other 30 together 36%.", "These are the 8 modes with the largest shares of the heat on this mesh of 810 wavevectors, each with its number of equivalent wavevectors, its frequency, speed and lifetime, and their joint share: branch 1 at q = (0, 1/5, 0), ×2, 14 cm⁻¹, 2.5 km/s, 77 ps, 4.8%; branch 3 at q = (1/9, 0, 0), ×2, 27 cm⁻¹, 4.6 km/s, 15 ps, 3.1%; branch 1 at q = (1/9, 0, −1/9), ×2, 17 cm⁻¹, 2.4 km/s, 49 ps, 3.0%; branch 3 at q = (0, 0, 1/9), ×2, 27 cm⁻¹, 4.6 km/s, 14 ps, 2.9%; branch 1 at q = (1/9, 1/5, 0), ×4, 20 cm⁻¹, 2.4 km/s, 25 ps, 2.5%; branch 2 at q = (1/9, 0, −1/9), ×2, 17 cm⁻¹, 2.4 km/s, 39 ps, 2.4%; branch 3 at q = (0, 1/5, 0), ×2, 26 cm⁻¹, 4.5 km/s, 10 ps, 2.2%; branch 3 at q = (0, 1/5, 1/9), ×4, 38 cm⁻¹, 4.4 km/s, 3.9 ps, 1.4%. The modes nearest Γ also stand for the longer waves that the mesh misses, so their shares, and those of the lowest frequencies, depend on the mesh. The four-phonon rates are sampled at random, so the lifetime and share of a mode that is scattered mostly that way can be far off.", "It would be 24% higher without four-phonon scattering, the same with one isotope of each element, and the same by relaxation times, which treat every collision as resisting the flow. Tunnelling between modes gives 41% of it, or 0.52 W/(m K), which is left out of the shares of the heat above. Our own correction for the longest sound waves, which phono3py's mesh samples poorly, gives 7% of the conductivity. In grains of 100 nm, whose walls scatter every phonon, it is 1.13 W/(m K), or 90% as much. Of the heat in those grains, tunnelling aside, half is carried below 59 cm⁻¹ and nine tenths below 336, and the lowest three branches carry 53%. With the bulk crystal's tunnelling, the conductivity within such a grain is 1.15 W/(m K) along a, 1.11 along b and 1.15 along c. Tunnelling isn't calculated again for the mean values without four-phonon scattering, with one isotope of each element and in grains, but is held at 0.52 W/(m K).", "By the fitted force constants, the lowest optical mode at Γ is 64 cm⁻¹, moving the atoms mostly along a, with 92% of its kinetic energy on Ba (42% on Ba3 and 27% on Ba1); and the lowest mode of the waves that double the cell, at q = (0, 0, 1/2), is 46 cm⁻¹, moving the atoms mostly along a, with 99% of its kinetic energy on Ba (59% on Ba2 and 40% on Ba1).", "At 600 K its phonons are strongly damped. Heat then also shifts their frequencies, which is left out, and can change the value by a third or more. This cell is nearly made up of copies of a smaller one, whose branches it folds together, so tunnelling's share isn't settled. In our test, on structures that a learned potential relaxed and with its forces, practically pure MgO, Si and AlN in cells of 16 to 64 atoms got 11 to 25% less conductivity than in their own cells, and up to 22% of it counted as tunnelling, against under 1%.", "A separate calculation of its harmonic spectrum, by frozen waves, found no imaginary mode at its own wavevectors."]}, "run_times": {"this_property": ["Drawing of randomly displaced supercells: 2 s on 4 vCPUs (Intel Xeon).", "r²SCAN single point, 78 runs: from 7 s (60 atoms, 4 k-points) to 19 s (60 atoms, 2×2×2 k-mesh) on 16 vCPUs (AMD EPYC), summing to 14 min.", "r²SCAN single point, 44 runs: from 13 s (36 atoms, 4 k-points) to 24 s (36 atoms, 2×2×2 k-mesh) on 4 vCPUs (AMD EPYC), summing to 14 min.", "r²SCAN DFPT permittivity and Born charges with their ground state (12 atoms, 4×4×4 k-mesh, further k-points of its own for the field's response): 17 s on 16 vCPUs (AMD EPYC).", "phono3py and FourPhonon, phonon Boltzmann transport with three-phonon scattering and randomly sampled four-phonon processes, after a fit of force constants to given forces (12 atoms, 810 three-phonon q-points): 6.4 min on 16 vCPUs (AMD EPYC).", "Together these used 6.3 vCPU-hours."]}}